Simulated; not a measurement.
{"property": "how strain changes a hop's barrier", "host": "α-quartz", "formula": "SiO2", "defect": "an interstitial Cr", "symbol": "Cr_i", "method": "Plane-wave PAW DFT, in a supercell of 144 sites with one k-point away from Γ, Gaussian smearing of 0.01 eV and no symmetry, at 0 K and without vibrations, dispersion or spin–orbit coupling. The starts are the lowest form and the highest saddle of the lowest path for long-range travel that a search with elastic bands had found in r²SCAN, without strain and with an older build. r²SCAN relaxed the atoms to 0.005 eV/Å without strain, and to 0.01 at each strain of the series. The saddle, to twice those forces, came from a minimum-mode search that tested its curvature and order once but not its ends, and was mostly followed by relaxations across that mode and our own Newton steps along it. HSE06 and PBEsol each moved the atoms again, without strain. Each method has its own lattice and elastic constants, and its cutoff's middle is 570 eV in r²SCAN, 510 eV in HSE06 and 510 eV in PBEsol. Each relaxed cell was searched for lower electronic states, with an open shell's net spin held. A strained one starts from the unstrained structure and magnetic order, so another form may come lower under strain. Dipoles come from the stress less the perfect supercell's, averaged over the defect's own symmetry.", "known_error": "This kind missed its check against measurements. The main methods missed five measured migration volumes, all small, by 93% of their mean size on average. Only one was in a host with a gap, germanium, where r²SCAN has the right sign but over twice the size. No saddle's anisotropy was checked. A migration volume can depend on the supercell's size, mostly in oxides and Ge. In r²SCAN a larger supercell changed 13 of 77 migration volumes by over 10% and 0.5 Å³, with a median of 19% among those. Ten of them were among the 32 in oxides, and two among the five in Ge.", "definitions": "Strain and stress are positive in tension. The conventional cell's a lies along x and its b in the plane of x and y, and tensors are listed as xx, yy, zz, yz, xz and xy. The elastic dipole is minus the formation energy's slope in the strain, with the atoms' chemical potentials fixed. The relaxation volume is that energy's slope in the pressure, where 1 Å³ is 6.24 meV/GPa. It's the crystal's change of volume at a fixed number of sites. An atom's listed neighbours are only its nearest, and may leave out bonds that are over about a tenth longer. The barrier is the saddle's energy over the lowest form's, which needn't lie beside it, and leaves out the defect's formation. The migration dipole is the saddle's less the mean over the lowest form's orientations, and a positive migration volume means that pressure raises the barrier. Under biaxial strain the crystal is a film on the named plane with a free face, and under uniaxial stress a bar along the named direction with free sides, both by linear elasticity. Slopes are for the printed orientation under each equivalent plane or direction. The series takes at each sign the one that lowers the energy most, as if the defect could turn, and does so for the form and the saddle separately, so it gives the easiest copy of this hop, which needn't be enough for long-range travel. The barrier's slopes hold only while a strain splits the lowest form's orientations by less than kT.", "notes": ["In this host relaxation volumes, and the slopes that follow from them, can depend on the supercell's size. In r²SCAN a larger supercell changed 5 of 14 tested states' relaxation volumes in this host by 12 to 26%.", "Another saddle on the path lay within 0.15 eV of this one, and could become the highest under strain.", "Another path's top lay within 0.15 eV of this saddle, and could come lower under strain.", "This charge needn't be the stable one at a given Fermi level.", "Without strain, one such path runs only along one line, or any equivalent one, and the search found none as low that spreads further.", "All the methods share a supercell and k-point that needn't have the host's symmetry. Where an unpaired electron has nearly equal orbitals to choose from, that can pick one or turn the dipole."], "host_crystal": {"space_group": "P3_221", "a_b_c_Å": {"r²SCAN": [4.919, 4.919, 5.416], "HSE06": [4.982, 4.982, 5.467], "PBEsol": [4.949, 4.949, 5.441]}, "volume_per_atom_Å3": {"r²SCAN": 12.61, "HSE06": 13.06, "PBEsol": 12.82}, "bulk_modulus_GPa": {"r²SCAN": 38, "HSE06": 32, "PBEsol": 31}, "elastic_constants_in_r²SCAN_GPa": {"C11": 86, "C12": 9, "C13": 12, "C14": 18, "C24": -18, "C33": 106, "C44": 59, "C56": 18, "C66": 39}, "band_gap_eV": {"r²SCAN": 6.61, "HSE06": 7.7, "PBEsol": 5.73}, "gap_under_pressure_meV_per_GPa": {"r²SCAN": 93.1, "HSE06": 105.0, "PBEsol": 78.1}}, "lowest_form": {"charge": 0, "net_spin_μB": 4, "structure_in_r²SCAN": {"point_group_within_0.04_Å": "1", "in_words": "One Cr lies between the sites, with 1 O at 1.90 Å, 1 O at 2.12 Å, 1 Si at 2.38 Å and 1 Si at 2.69 Å. One O lies between the sites, with 2 Si at 1.60 to 1.67 Å. One O lies between the sites, with 1 Si at 1.59 Å and 1 Cr at 1.90 Å. A site of O, which in the perfect crystal has 2 neighbours at a mean 1.61 Å, is empty, with 1 Si at 1.32 Å and 1 Si at 1.77 Å from its middle. A site of O, which in the perfect crystal has 2 neighbours at a mean 1.61 Å, is empty, with 1 Si at 1.74 Å and 1 Si at 1.92 Å from its middle. The host's other largest moves are O by 0.55 Å, Si by 0.41 Å, O by 0.40 Å and Si by 0.31 Å. The largest moments, in μB, are 3.72 on Cr.", "nearest_atoms_Å": ["O -0.56 0.76 1.60", "Cr -0.47 -1.01 0.89", "O 0.97 0.08 -1.96", "Si 0.56 0.66 -0.45", "Si -2.13 0.92 1.76", "Si 1.67 -1.32 -2.27", "O -0.55 -3.08 0.45", "O 2.71 -0.94 -3.46", "O -2.31 2.04 2.92"]}, "Bader_charges_and_volumes_in_r²SCAN": "Cr +0.99 e and 15.1 Å³; O -1.69 e and 15.9 Å³; O -1.52 e and 14.5 Å³; the perfect host's O -1.68 e and 17.6 Å³; the perfect host's Si +3.37 e and 2.7 Å³", "elastic_dipole_eV": {"r²SCAN": [7.1, 4.2, 9.1, 5.6, -6.7, -3.0], "HSE06": [7.1, 1.9, 7.9, 5.9, -7.2, -4.0], "PBEsol": [5.7, 2.4, 7.2, 5.0, -5.8, -2.7]}, "relaxation_volume_Å3": {"r²SCAN": 27.8, "HSE06": 27.5, "PBEsol": 25.5}}, "saddle": {"charge": 0, "net_spin_μB": 4, "structure_in_r²SCAN": {"point_group_within_0.04_Å": "1", "in_words": "One Cr lies between the sites, with 2 O at 1.98 to 2.04 Å and 1 Si at 2.69 Å. One O lies between the sites, with 2 Si at 1.64 to 1.70 Å. A site of O, which in the perfect crystal has 2 neighbours at a mean 1.61 Å, is empty, with 1 Si at 1.34 Å and 1 Si at 1.61 Å from its middle. The host's other largest moves are Si by 0.31 Å. The largest moments, in μB, are 3.93 on Cr and -0.10 on Si.", "nearest_atoms_Å": ["O -0.91 0.00 -0.94", "Cr 1.17 -0.13 1.38", "Si 0.15 1.33 -0.86", "Si -1.36 -0.49 0.56", "O -0.42 -1.25 1.77", "O 3.02 0.73 1.38"]}, "Bader_charges_and_volumes_in_r²SCAN": "Cr +0.74 e and 16.5 Å³; O -1.74 e and 15.7 Å³", "elastic_dipole_eV": {"r²SCAN": [6.0, 5.3, -0.6, -0.2, 1.0, 0.8], "HSE06": [4.7, 4.9, -0.9, -0.7, 0.9, 0.6], "PBEsol": [4.4, 3.6, -1.6, 0.2, 0.9, 0.8]}, "relaxation_volume_Å3": {"r²SCAN": 16.4, "HSE06": 15.9, "PBEsol": 12.7}}, "hop": {"largest_moves_between_its_ends": "Cr by (0.1, 0.3, -1.6) Å, O by (0.2, 0.9, -0.2) Å and O by (0.1, -0.8, 0.5) Å", "barrier_eV": {"r²SCAN": 0.92, "HSE06": 1.03, "PBEsol": 0.84}, "migration_dipole_eV": {"r²SCAN": [0.3, -0.4, -9.7, -0.2, 1.0, 0.8], "HSE06": [0.2, 0.4, -8.8, -0.7, 0.9, 0.6], "PBEsol": [0.4, -0.5, -8.8, 0.2, 0.9, 0.8]}, "migration_volume_Å3": {"r²SCAN": -11.3, "HSE06": -11.6, "PBEsol": -12.8}, "slopes_of_the_barrier": {"meV_per_%_of_biaxial_strain": {"(0 0 1)": {"r²SCAN": -21, "HSE06": -19, "PBEsol": -14}}, "meV_per_%_of_strain_under_uniaxial_stress": {"[1 0 0]": {"r²SCAN": -14, "HSE06": -10, "PBEsol": -10}, "[1 1 0]": {"r²SCAN": -12, "HSE06": -11, "PBEsol": -9}, "[0 1 0]": {"r²SCAN": -1, "HSE06": -6, "PBEsol": 1}}}, "classical_rates_with_an_assumed_prefactor_of_1e13_per_s": {"at_400_°C": {"log10_of_hops_per_s": {"r²SCAN": 6.1, "HSE06": 5.3, "PBEsol": 6.7}, "factor_at_1_GPa_of_pressure": {"r²SCAN": 3.4, "HSE06": 3.5, "PBEsol": 4.0}, "range_of_the_methods_in_decades": 1.4}}}, "agreement_of_the_methods": "Each of the defect's volumes and slopes has 3 methods. Of the 6 that aren't close to zero, they agree on every sign, and their range is a median 23% of the largest size.", "series_in_r²SCAN": {"hydrostatic_pressure": {"volume_change_%": [-1.5, 0.0, 1.5], "pressure_GPa": [0.59, 0.0, -0.55], "lowest_form": {"change_in_formation_energy_meV": [102, 0, -96], "mean_distance_from_Cr_to_its_2_nearest_O_Å": [2.009, 2.009, 2.008]}, "saddle": {"change_in_formation_energy_meV": [61, 0, -56], "mean_distance_from_Cr_to_its_2_nearest_O_Å": [2.006, 2.01, 2.013]}, "barrier_eV": [0.878, 0.92, 0.959]}, "biaxial_strain_on_(0 0 1)": {"strain_%": [-2.0, -1.0, 0.0, 1.0, 2.0], "stress_GPa": [-2.01, -0.96, 0.0, 0.89, 1.7], "volume_change_per_unit_strain": 1.77, "lowest_form": {"change_in_formation_energy_meV": [199, 96, 0, -88, -170], "mean_distance_from_Cr_to_its_2_nearest_O_Å": [2.005, 2.007, 2.009, 2.009, 2.009]}, "saddle": {"change_in_formation_energy_meV": [248, 118, 0, -109, -208], "mean_distance_from_Cr_to_its_2_nearest_O_Å": [2.0, 2.005, 2.01, 2.014, 2.018]}, "barrier_eV": [0.968, 0.942, 0.92, 0.899, 0.882]}, "uniaxial_stress_along_[1 0 0]_unless_another_is_named": {"strain_%": [-1.0, 0.0, 1.0], "stress_GPa": [-0.77, 0.0, 0.77], "volume_change_per_unit_strain": 0.74, "lowest_form": {"direction": ["[1 1 0]", null, "[0 1 0]"], "change_in_formation_energy_meV": [36, 0, -49], "mean_distance_from_Cr_to_its_2_nearest_O_Å": [2.004, 2.009, 2.01]}, "saddle": {"direction": ["[0 1 0]", null, "[1 0 0]"], "change_in_formation_energy_meV": [41, 0, -49], "mean_distance_from_Cr_to_its_2_nearest_O_Å": [2.011, 2.01, 2.014]}, "barrier_eV": [0.924, 0.92, 0.92]}}, "run_times": ["r²SCAN relaxation and search for lower states of the perfect supercell, in the DFT code (144 atoms): 97 s on 8 vCPUs (AMD EPYC).", "r²SCAN relaxation and search for lower states, in the DFT code (145 atoms): 314 s on 8 vCPUs (Intel Xeon).", "r²SCAN relaxations and searches for lower states under strain of the perfect supercell, in the DFT code, 5 runs (144 atoms): 147 to 279 s each on 8 vCPUs (AMD EPYC).", "r²SCAN relaxations and searches for lower states under strain, in the DFT code (145 atoms): 1,851 s on 8 vCPUs (Intel Xeon).", "r²SCAN saddle search and search for lower states, in the DFT code (145 atoms): 1,884 s on 8 vCPUs (Intel Xeon).", "r²SCAN saddle searches and searches for lower states under strain, in the DFT code (145 atoms): 1,474 s on 8 vCPUs (AMD EPYC).", "HSE06 relaxation and search for lower states of the perfect supercell, in the DFT code (144 atoms): 24 s on one H200.", "HSE06 relaxation and search for lower states, in the DFT code (145 atoms): 30 s on one H200.", "HSE06 saddle search and search for lower states, in the DFT code (145 atoms): 30 s on one H200.", "PBEsol relaxation and search for lower states of the perfect supercell, in the DFT code (144 atoms): 44 s on 8 vCPUs (AMD EPYC).", "PBEsol relaxation and search for lower states, in the DFT code (145 atoms): 89 s on 8 vCPUs (AMD EPYC).", "PBEsol saddle search and search for lower states, in the DFT code (145 atoms): 141 s on 8 vCPUs (AMD EPYC)."]}